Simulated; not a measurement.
{"material": "amorphous SiO₂/largely crystalline HfO₂ with an oxide layer of 75% Tb and 25% Mg", "family": "dipole layers between amorphous silica and largely crystalline hafnia", "design": {"dopant": "Tb", "codopant": "Mg", "share": 25}, "added_cations_1e14_per_cm2": {"Mg": 1.81, "Tb": 5.44}, "method": "Learned potentials made this structure. NEP89 quenched the two films, and PET-MAD relaxed them, and then, with every mass set to 25 u, melted the middle of the stack at 5000 K, held it at 3200 K for 4.5 ps, cooled it to 1400 K in 9 ps and then to 100 K, and relaxed it. r²SCAN in our DFT code at 500 eV (PAW, Γ point, dipole correction) then relaxed it for up to 12 steps, towards 0.12 eV/Å. Atoms tagged 0 stayed where the potentials put them, and those tagged 2 moved as one body. The undoped stacks' and crystalline oxides' values were calculated beforehand in our DFT code, with the same PAW files. A threshold shift is the vacuum step of a blank, which is the same stack with a layer of HfO₂, less this stack's. The learned potential is poor for open 4f shells, so it melted Y in place of Tb, and only the DFT relaxation tells the two apart. There Tb is trivalent, with its 4f electrons held in the core, so their levels are left out of the gap.", "check_against_measurements": "This method missed its check: for six elements, differences between mean shifts were 0.32 V off, where 0.25 was allowed and predicting no change gives 0.44. That supports a large change's direction, and not its size. The other quantities are unchecked. No measured shift was compared for Tb.", "limits": "There is no silicon channel, gate metal or fixed charge, and the layer was put at the interface by hand. The potentials have no explicit long-range electrostatics. PET-MAD's energies favour large dipoles more than r²SCAN's do, so it probably exaggerates differences between layers. The slab's free faces can set its gap. The melt's height is fixed by an assumed volume for each oxide, which the added thickness mostly repeats.", "note": "This is one small glass. Its step scatters from glass to glass by 0.6 to 1.2 V, depending on the layer, so only the mean of many is a prediction. A state's shares are as our DFT code divides it among the atoms, and another division would give other shares.", "caution": "Some of these results are doubtful; see the notes after them.", "zero_of_the_shifts": "The blank only adds HfO₂ to HfO₂, which should shift nothing, yet its vacuum step lies 0.26 ± 0.05 V from that of the stack with no layer, for an unknown cause. So the zero of these shifts is unsure by about that much, and those from the blank were mostly more negative than the measured ones.", "threshold_shift_of_all_cells_V": {"mean": -0.389, "standard_error": 0.071, "cells": 128, "mean_from_the_stack_with_no_layer": -0.124}, "r2SCAN": {"vacuum_step_hafnia_less_silica_eV": -1.486, "slab_gap_eV": 4.409, "highest_filled_state_shares": {"O": 0.95, "Si": 0.01, "Hf": 0.02, "Tb": 0.02, "Mg": 0.0}, "lowest_empty_state_shares": {"O": 0.39, "Si": 0.0, "Hf": 0.61, "Tb": 0.0, "Mg": 0.0}, "threshold_shift_V": -0.191, "largest_force_left_eV_per_angstrom": 0.09, "dopants": {"Mg": {"effective_coordination_number": 4.74, "oxygen_bond_angstrom": 2.052, "share_of_its_oxygens_on_Si": 0.3, "share_of_its_oxygens_on_Hf": 0.7}, "Tb": {"effective_coordination_number": 5.58, "oxygen_bond_angstrom": 2.292, "share_of_its_oxygens_on_Si": 0.28, "share_of_its_oxygens_on_Hf": 0.8}}, "Si_O_Si_bridges": 42, "oxygens_on_one_Si": 12, "O_O_bonds": 0}, "structure_from_the_learned_potentials": {"cell_angstrom": [10.5, 10.5, 29.0], "elements": "O O O O Si O O Si Si Si O O Si O O O O Si Si O O O O O Si Si O Si O O O O O Si Si Si O Si Si Si Si O O O O O O Si O O O O O O O O O O Si Si Si O O Si O O Si O O O Si O O O Hf O O Hf O O O Hf O O Hf O Hf Hf O O O O Hf Hf Hf O O O Hf Hf O O O O O O O Hf Hf Hf Hf O O Hf Hf O O O O Hf O O Hf Hf O Hf O Hf O O O Hf O O O O O O Hf O O O O O O O O Tb Tb O O Mg Tb O O Tb Tb O O O Tb O Mg", "tags": "0100101111100111011011101001101010000000011100100110101000010000011011102121121212222122211211122112222222111111122211111211211212121212222212111111111111111111111", "positions_angstrom": [[6.782, 2.084, 7.67], [9.554, 8.1, 10.953], [2.41, 1.189, 8.467], [6.141, 0.869, 5.43], [1.557, 5.661, 12.126], [6.708, 7.78, 6.698], [5.716, 4.945, 11.903], [10.306, 1.833, 11.272], [10.246, 4.771, 9.926], [5.498, 8.93, 12.968], [3.983, 3.144, 12.912], [4.824, 8.987, 5.551], [7.979, 6.825, 7.116], [5.799, 1.271, 12.584], [4.761, 6.225, 9.963], [1.083, 5.314, 10.634], [10.348, 5.186, 8.352], [2.383, 0.514, 9.956], [8.541, 7.163, 10.074], [9.706, 1.882, 8.072], [1.297, 1.28, 10.88], [9.357, 7.461, 13.568], [8.94, 5.616, 10.364], [5.014, 4.557, 7.867], [5.318, 0.555, 11.19], [10.426, 5.354, 6.736], [1.465, 5.712, 6.285], [7.479, 4.53, 15.124], [2.09, 9.452, 9.552], [2.702, 5.34, 8.562], [10.08, 3.274, 10.531], [10.083, 3.88, 6.18], [9.958, 1.67, 12.848], [9.359, 0.531, 8.907], [7.016, 2.098, 6.057], [4.957, 0.007, 6.158], [5.346, 5.989, 5.608], [6.513, 0.741, 8.527], [1.21, 9.049, 8.19], [5.143, 7.518, 6.218], [9.977, 2.309, 6.526], [7.041, 7.198, 10.726], [0.281, 9.54, 12.959], [7.857, 3.01, 14.738], [9.336, 6.486, 6.241], [7.905, 10.429, 8.545], [3.734, 0.666, 10.861], [2.366, 6.455, 7.435], [0.948, 1.643, 6.191], [5.668, 9.498, 11.443], [6.119, 1.219, 9.992], [7.331, 5.355, 7.306], [1.044, 4.621, 13.243], [8.602, 1.874, 5.717], [4.018, 3.714, 10.274], [1.222, 7.476, 7.981], [6.362, 3.542, 5.657], [3.753, 7.246, 7.081], [2.174, 0.802, 6.871], [5.725, 6.466, 11.271], [5.979, 4.816, 6.587], [10.334, 9.829, 8.466], [5.356, 10.391, 7.756], [4.13, 4.898, 9.183], [1.809, 9.721, 6.843], [5.2, 7.324, 12.638], [4.247, 4.241, 11.801], [3.577, 0.885, 6.051], [9.293, 0.835, 10.479], [3.192, 5.442, 12.17], [10.307, 8.07, 12.452], [8.545, 7.534, 8.436], [7.523, 5.56, 21.743], [1.847, 9.278, 18.936], [2.271, 6.68, 22.04], [1.722, 10.28, 15.868], [2.176, 6.813, 19.947], [9.273, 1.428, 22.041], [7.01, 9.814, 18.368], [7.521, 8.087, 21.551], [7.402, 4.719, 18.867], [4.021, 4.096, 23.14], [4.013, 2.839, 21.557], [5.771, 8.052, 23.503], [2.271, 1.431, 22.041], [6.193, 4.43, 16.172], [5.773, 6.678, 22.035], [4.02, 9.345, 23.138], [2.274, 5.246, 23.57], [9.185, 1.726, 19.921], [8.141, 9.625, 16.019], [0.518, 8.086, 21.554], [7.694, 8.199, 19.37], [8.812, 0.162, 17.572], [3.869, 2.766, 19.446], [5.774, 5.244, 23.564], [0.519, 2.837, 21.559], [7.597, 1.963, 17.531], [5.488, 2.548, 16.736], [5.772, 1.428, 22.04], [9.272, 2.801, 23.512], [2.269, 8.053, 23.509], [5.771, 10.492, 23.566], [2.272, 10.494, 23.568], [4.021, 0.314, 21.748], [7.521, 2.836, 21.556], [5.797, 1.928, 19.925], [0.518, 7.838, 19.346], [7.53, 2.854, 19.422], [0.552, 2.589, 19.376], [4.269, 1.294, 13.956], [0.43, 6.633, 17.761], [4.307, 9.713, 13.776], [0.521, 9.342, 23.139], [7.522, 9.341, 23.137], [9.272, 10.491, 23.568], [8.744, 5.119, 16.008], [9.495, 9.253, 18.831], [9.667, 1.034, 15.448], [0.729, 0.438, 14.256], [9.248, 6.849, 19.938], [7.522, 0.312, 21.75], [2.478, 3.872, 14.432], [5.948, 5.877, 17.816], [9.271, 8.05, 23.506], [2.374, 0.19, 17.66], [5.011, 3.924, 18.254], [7.523, 4.094, 23.136], [2.246, 1.637, 13.886], [9.271, 5.244, 23.566], [3.946, 1.61, 17.767], [0.522, 4.093, 23.143], [2.293, 1.441, 19.873], [5.77, 2.804, 23.508], [4.029, 9.489, 17.566], [0.522, 0.31, 21.748], [0.524, 5.558, 21.75], [2.27, 2.803, 23.513], [9.274, 6.677, 22.036], [4.013, 8.088, 21.554], [9.921, 3.852, 18.35], [4.021, 5.562, 21.749], [4.09, 2.748, 15.384], [5.911, 7.121, 19.685], [7.016, 5.694, 14.142], [3.332, 5.453, 15.199], [4.036, 6.43, 17.912], [2.201, 5.395, 17.386], [3.83, 8.094, 19.277], [1.194, 7.204, 12.361], [5.86, 7.23, 16.044], [9.126, 5.651, 18.171], [7.83, 0.83, 14.147], [6.81, 9.103, 13.908], [7.752, 7.078, 17.714], [5.811, 9.386, 16.39], [8.119, 7.402, 15.225], [5.861, 0.945, 15.386], [2.201, 3.866, 19.001], [0.336, 1.264, 17.845], [9.808, 3.11, 16.272], [1.335, 3.73, 16.033], [5.075, 6.163, 14.56]]}, "structure_after_r2SCAN": {"cell_angstrom": [10.5, 10.5, 29.0], "elements": "O O O O Si O O Si Si Si O O Si O O O O Si Si O O O O O Si Si O Si O O O O O Si Si Si O Si Si Si Si O O O O O O Si O O O O O O O O O O Si Si Si O O Si O O Si O O O Si O O O Hf O O Hf O O O Hf O O Hf O Hf Hf O O O O Hf Hf Hf O O O Hf Hf O O O O O O O Hf Hf Hf Hf O O Hf Hf O O O O Hf O O Hf Hf O Hf O Hf O O O Hf O O O O O O Hf O O O O O O O O Tb Tb O O Mg Tb O O Tb Tb O O O Tb O Mg", "tags": "0100101111100111011011101001101010000000011100100110101000010000011011102121121212222122211211122112222222111111122211111211211212121212222212111111111111111111111", "positions_angstrom": [[6.782, 2.084, 7.67], [9.532, 8.066, 10.936], [2.41, 1.189, 8.467], [6.141, 0.869, 5.43], [1.516, 5.693, 12.091], [6.708, 7.78, 6.698], [5.657, 4.919, 11.856], [10.271, 1.855, 11.252], [10.215, 4.786, 9.915], [5.38, 8.915, 12.874], [3.885, 3.128, 12.857], [4.824, 8.987, 5.551], [7.979, 6.825, 7.116], [5.728, 1.248, 12.55], [4.753, 6.234, 9.922], [1.027, 5.403, 10.596], [10.348, 5.186, 8.352], [2.347, 0.516, 9.949], [8.509, 7.145, 10.067], [9.706, 1.882, 8.072], [1.249, 1.272, 10.858], [9.301, 7.399, 13.541], [8.877, 5.587, 10.332], [5.014, 4.557, 7.867], [5.269, 0.558, 11.146], [10.426, 5.354, 6.736], [1.465, 5.712, 6.285], [7.277, 4.52, 15.0], [2.089, 9.449, 9.551], [2.702, 5.34, 8.562], [10.083, 3.29, 10.508], [10.083, 3.88, 6.18], [9.896, 1.719, 12.82], [9.359, 0.531, 8.907], [7.016, 2.098, 6.057], [4.957, 0.007, 6.158], [5.346, 5.989, 5.608], [6.513, 0.741, 8.527], [1.21, 9.049, 8.19], [5.143, 7.518, 6.218], [9.977, 2.309, 6.526], [7.016, 7.191, 10.736], [0.136, 9.542, 12.918], [7.674, 3.007, 14.609], [9.336, 6.486, 6.241], [7.905, 10.429, 8.545], [3.684, 0.699, 10.869], [2.366, 6.455, 7.435], [0.948, 1.643, 6.191], [5.592, 9.493, 11.358], [6.095, 1.238, 9.978], [7.331, 5.355, 7.306], [0.957, 4.607, 13.135], [8.602, 1.874, 5.717], [3.972, 3.702, 10.247], [1.222, 7.476, 7.981], [6.362, 3.542, 5.657], [3.753, 7.246, 7.081], [2.174, 0.802, 6.871], [5.692, 6.446, 11.244], [5.979, 4.816, 6.587], [10.334, 9.829, 8.466], [5.356, 10.391, 7.756], [4.13, 4.898, 9.183], [1.809, 9.721, 6.843], [5.088, 7.316, 12.555], [4.18, 4.234, 11.771], [3.577, 0.885, 6.051], [9.258, 0.849, 10.472], [3.147, 5.455, 12.12], [10.247, 8.04, 12.444], [8.545, 7.534, 8.436], [7.268, 5.552, 21.605], [1.586, 9.265, 18.805], [2.016, 6.671, 21.902], [1.534, 10.286, 15.796], [1.916, 6.789, 19.797], [9.018, 1.419, 21.903], [6.775, 9.817, 18.266], [7.266, 8.078, 21.413], [7.117, 4.701, 18.722], [3.766, 4.087, 23.002], [3.758, 2.83, 21.419], [5.516, 8.043, 23.365], [2.016, 1.422, 21.903], [5.993, 4.405, 16.048], [5.518, 6.669, 21.897], [3.765, 9.336, 23.0], [2.019, 5.237, 23.432], [8.936, 1.68, 19.794], [7.942, 9.61, 15.936], [0.263, 8.077, 21.416], [7.445, 8.182, 19.241], [8.596, 0.159, 17.48], [3.612, 2.795, 19.309], [5.519, 5.235, 23.425], [0.264, 2.828, 21.42], [7.389, 1.962, 17.409], [5.28, 2.542, 16.645], [5.517, 1.42, 21.902], [9.017, 2.792, 23.373], [2.014, 8.044, 23.371], [5.516, 10.484, 23.428], [2.017, 10.486, 23.429], [3.766, 0.305, 21.609], [7.266, 2.828, 21.417], [5.555, 1.962, 19.772], [0.259, 7.82, 19.208], [7.307, 2.855, 19.297], [0.3, 2.579, 19.264], [4.118, 1.275, 13.856], [0.149, 6.633, 17.617], [4.179, 9.692, 13.669], [0.266, 9.333, 23.0], [7.267, 9.332, 22.998], [9.017, 10.482, 23.43], [8.526, 5.107, 15.907], [9.251, 9.23, 18.717], [9.475, 1.0, 15.369], [0.557, 0.451, 14.191], [8.991, 6.828, 19.805], [7.267, 0.303, 21.611], [2.298, 3.809, 14.383], [5.676, 5.88, 17.668], [9.016, 8.041, 23.368], [2.158, 0.206, 17.59], [4.685, 3.975, 18.089], [7.268, 4.086, 22.998], [2.105, 1.608, 13.794], [9.016, 5.235, 23.427], [3.714, 1.631, 17.662], [0.267, 4.084, 23.004], [2.052, 1.432, 19.732], [5.515, 2.795, 23.37], [3.809, 9.533, 17.473], [0.267, 0.301, 21.61], [0.269, 5.55, 21.611], [2.015, 2.794, 23.375], [9.018, 6.669, 21.898], [3.758, 8.08, 21.415], [9.635, 3.842, 18.283], [3.766, 5.554, 21.61], [3.899, 2.703, 15.292], [5.667, 7.098, 19.55], [6.821, 5.704, 14.04], [3.161, 5.384, 15.125], [3.784, 6.48, 17.764], [1.956, 5.405, 17.292], [3.581, 8.108, 19.152], [1.173, 7.232, 12.391], [5.616, 7.213, 15.912], [8.854, 5.643, 18.043], [7.644, 0.794, 14.068], [6.684, 9.083, 13.813], [7.499, 7.083, 17.576], [5.605, 9.371, 16.29], [7.94, 7.395, 15.132], [5.673, 0.934, 15.304], [1.923, 3.866, 18.906], [0.094, 1.272, 17.733], [9.566, 3.086, 16.187], [1.116, 3.694, 15.948], [4.854, 6.149, 14.445]]}, "notes_on_the_results": {"known_limit": "Where our DFT code holds a lanthanide's 4f shell in the core, it uses pslibrary's PAW files with an added f projector. That projector was set by agreement with VASP, so a repeat in VASP isn't wholly independent. "}, "run_times": ["melt and quench of 2 cells with the learned potential PET-MAD, 64 runs (163 atoms): 2,876 to 5,284 s each on 4 vCPUs (AMD EPYC, Intel Xeon).", "r²SCAN relaxation in our DFT code, 128 runs (163 atoms): 132 to 1,214 s each on 16 vCPUs (AMD EPYC, Intel Xeon).", "HSE06 single point in our DFT code, 4 runs (163 atoms): 536 to 1,090 s each on 16 vCPUs (AMD EPYC, Intel Xeon)."]}